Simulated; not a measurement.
{"formula": "Na6MnBr8", "space_group": "Fm-3m", "property": "Bader charges", "method": {"name": "r²SCAN+U+rVV10 (U = 1.7 eV on Mn), with Bader's analysis of the density", "program": "our DFT code", "known_error": "In our tests on over 100 crystals, our DFT code's and VASP's mean charges of an element differed by 0.01 e in the median, and by about 0.3 e at most, in perchlorates, where our DFT code's match a calculation with all the electrons."}, "notes": ["Sites are numbered by element in the order of the structure's list, and are given only where an element's atoms differ by 0.05 e or more.", "A Bader charge is not an oxidation state: in a salt it's usually smaller, and in an alloy it also counts how the atoms share the space.", "Our own script averages the atoms' charges, and gives any maximum of the density on a bond between two like atoms of a non-metal or metalloid to those atoms.", "The remaining notes are on the crystal's structure and ground state.", "In our tests on five chlorides and bromides, the gap in r²SCAN with a U was up to 1.5 eV too narrow.", "r²SCAN+U+rVV10 can choose the wrong magnetic order, or give one to a crystal that really has none."], "values": {"mean_charges_e": {"Na": 0.87, "Mn": 1.36, "Br": -0.82}, "charges_of_unlike_sites_e": {"Br1": -0.87, "Br2": -0.81}, "mean_basin_volumes_Å3": {"Na": 9.4, "Mn": 12.5, "Br": 40.9}}, "structure": {"cell": {"a": 11.714}, "sites": [["Na", "24d", 0, 0.25, 0.25], ["Mn", "4a", 0, 0, 0], ["Br", "8c", 0.25, 0.25, 0.25], ["Br", "24e", 0.2329, 0, 0]], "relaxed_in": "r²SCAN+U+rVV10 (U = 1.7 eV on Mn)", "starting_structure": "a calculated one, made by putting other elements into a structure from the Materials Project or the Crystallography Open Database and relaxing it with the learned potential PET-OMat"}, "ground_state": {"method": "r²SCAN+U+rVV10", "program": "our DFT code", "energy_above_hull_meV_per_atom": 3, "magnetic_order": "antiferromagnetic"}, "notes_on_the_results": {"notes": ["The remaining notes are on the crystal's structure and ground state.", "The spins lie 8.3 Å or more apart and hardly couple, so they would be paramagnetic at all but the lowest temperatures."]}, "run_times": {"this_property": ["Our DFT code, r²SCAN+U+rVV10 single point with Bader charges (30 atoms, 64 k-points, spin-polarised): 48 s on 16 vCPUs (Intel Xeon)."]}}